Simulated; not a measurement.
{"material": "amorphous Sb₄₂Ge₂₂Se₃₆", "nominal_atomic_percent": {"Ge": 22.0, "Sb": 42.0, "Se": 36.0}, "how_its_cells_were_made": "A learned potential (a NEP) cooled 6 melts of about 100 atoms (starting temperature 1200 K) at 0.7 K/ps, under 0.3 GPa, and another, PET-MAD, annealed them. VASP, in r²SCAN+rVV10 without spin, then relaxed each glass's atoms and volume at 0 K. The melts were cooled under a load, which was chosen to bring six trial glasses near their measured densities. So fast a quench leaves more disorder than a real glass has, and the composition may really crystallise or unmix.", "cell": "Number 5 of 6. One cell's values scatter about the glass's.", "atoms_in_the_cell": {"Ge": 22, "Sb": 42, "Se": 36}, "structure": {"method": "A learned potential's quench, last relaxed in r²SCAN+rVV10 by our DFT code.", "cubic_cell_side_angstrom": 14.326, "positions_angstrom": {"Ge": [[5.31, 7.32, 9.87], [3.74, 4.04, 11.8], [0.3, 4.57, 12.95], [13.72, 0.62, 13.87], [5.5, 10.39, 13.16], [11.22, 10.6, 7.41], [2.33, 1.65, 7.02], [3.32, 12.23, 10.76], [11.06, 2.12, 2.4], [3.98, 12.87, 4.83], [5.95, 9.59, 10.79], [12.15, 5.5, 10.46], [8.19, 1.1, 9.0], [1.52, 2.75, 11.69], [12.47, 3.91, 13.96], [6.23, 13.84, 5.48], [1.89, 14.16, 5.35], [0.32, 0.39, 9.86], [14.28, 11.1, 11.88], [2.92, 3.3, 0.94], [2.08, 8.68, 13.35], [8.78, 9.12, 0.0]], "Sb": [[1.71, 5.66, 0.61], [8.68, 3.8, 12.11], [5.41, 0.19, 1.77], [14.0, 5.59, 2.65], [7.69, 5.71, 6.15], [3.8, 2.2, 3.25], [7.11, 8.85, 6.33], [1.89, 4.76, 5.0], [0.41, 8.55, 7.31], [11.6, 6.03, 1.02], [6.72, 6.2, 0.97], [11.03, 9.63, 12.76], [9.32, 11.98, 8.73], [13.11, 8.88, 0.39], [8.17, 2.97, 5.21], [0.27, 11.73, 4.96], [9.95, 9.12, 5.52], [9.48, 3.46, 9.35], [11.57, 6.84, 8.17], [7.63, 11.72, 6.43], [1.86, 7.3, 9.53], [1.78, 11.15, 7.35], [12.68, 9.28, 9.21], [8.61, 7.87, 2.43], [9.87, 4.5, 2.8], [9.13, 7.22, 9.71], [7.35, 13.69, 10.96], [12.55, 12.83, 6.64], [11.04, 12.78, 1.19], [11.06, 2.15, 12.5], [13.96, 4.73, 6.86], [3.53, 4.13, 7.36], [6.39, 1.73, 7.06], [10.88, 2.47, 6.21], [12.28, 2.86, 9.97], [10.24, 6.27, 12.16], [6.99, 5.39, 9.02], [6.35, 9.34, 3.57], [4.98, 0.77, 11.62], [4.55, 7.05, 3.25], [0.89, 8.21, 2.9], [13.15, 9.13, 4.65]], "Se": [[7.22, 1.05, 12.94], [0.7, 10.68, 14.29], [7.47, 11.13, 14.28], [2.27, 9.95, 11.13], [7.41, 14.29, 3.45], [11.86, 4.66, 5.1], [9.37, 11.48, 4.51], [10.02, 0.02, 7.86], [8.01, 3.93, 1.03], [5.18, 3.04, 10.16], [7.46, 7.45, 13.12], [13.67, 12.49, 8.95], [14.0, 6.54, 11.68], [11.47, 0.77, 4.29], [2.7, 0.31, 9.0], [8.39, 9.6, 10.54], [4.87, 3.64, 13.92], [4.14, 12.43, 2.49], [11.84, 9.94, 2.38], [11.09, 12.24, 12.95], [5.57, 5.17, 4.69], [5.28, 11.31, 9.35], [13.27, 2.58, 1.49], [1.92, 1.49, 13.91], [4.04, 6.46, 11.75], [3.93, 7.73, 7.99], [4.34, 12.45, 13.07], [2.41, 7.39, 4.98], [1.61, 4.65, 9.08], [0.83, 13.41, 12.01], [3.85, 10.64, 5.69], [9.82, 0.83, 0.85], [4.24, 8.98, 0.26], [14.23, 2.11, 6.88], [13.52, 13.4, 1.46], [1.55, 0.98, 3.27]]}}, "density": {"method": "The volume that VASP's r²SCAN+rVV10 gave after the learned potential's quench.", "known_error": "It was about 4% under the measured density in 32 chalcogenide glasses and films.", "g_per_cm3": 5.4}, "thermal_conductivity": {"method": "Calculated by the harmonic theory of Allen and Feldman, in r²SCAN+rVV10 without spin, by our plane-wave PAW DFT code. That relaxed the cell's atoms again at its volume, to 0.003 eV/Å, and found its force constants by perturbation theory, at 300 eV and Γ. They were interpolated to 4×4×4 wavevectors. The long-ranged forces of the Born charges are left out in this cell, where the filled and empty levels at that k-point, which may be a defect's, lie within 0.5 eV, and the levels there are smeared by 0.05 eV. A mode's diffusivity sums its couplings to the others by the heat flux, and we gave that sum's delta function a Gaussian's standard deviation of 0.36 meV, which is four spacings of the lower half of the modes. The modes have Bose–Einstein statistics, and the structure is frozen at every temperature. Anharmonicity, the long free paths of sound waves, any electrons' heat and a film's interfaces are left out.", "known_error": "It usually reads low, and it failed its check on changes. For about 35 chalcogenide glasses and films at room temperature, it gave a median of about 0.75 of the measured value, and 0.6 to 1.15 for eight in ten. Most bulk selenides read about 0.7, as did Ge₂Sb₂Te₅, the best-measured film, while one laboratory's films and two Te-rich glasses mostly read high. It followed the changes among bulk Ge–Ga–Se glasses, but among like tellurides it did worse than assuming none. Other temperatures are unchecked, and many such glasses soften or crystallise below 600 K.", "at_300_k_w_per_m_k": 0.164, "along_x_y_and_z_at_300_k_w_per_m_k": [0.167, 0.174, 0.152], "by_temperature_w_per_m_k": {"100 K": 0.151, "150 K": 0.159, "200 K": 0.162, "250 K": 0.164, "300 K": 0.164, "400 K": 0.165, "500 K": 0.166, "600 K": 0.166}}, "run_times": ["r²SCAN+rVV10 relaxation, perturbation theory and Allen–Feldman sums in our DFT code (100 atoms): 981 s on 16 vCPUs (AMD EPYC)."]}